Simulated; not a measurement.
{"formula": "Ca2HfO4", "space_group": "Pbca", "property": "phonon spectrum", "method": {"name": "harmonic phonons by finite displacements in r²SCAN", "program": "The DFT code for the forces and phonopy 4.13 for the interpolation, with our own scripts for the force constants and sums", "known_error": "In our tests of r²SCAN on insulators without moments, the highest optical frequency at Γ, without any longitudinal shift, was typically 1.3% from the measured one (91 crystals) and the entropy at 298 K 1.2% (62), with nine in ten within about 6 and 4%, but one soft polar mode was 30% too low."}, "notes": ["The force constants are from frozen waves at 8 distinct wavevectors, on a superlattice that is at least 11 Å across.", "The LO–TO splitting is from Born charges and ε∞ found by perturbation theory with r²SCAN.", "The sums over the modes are given whether or not the crystal survives to each temperature, and leave out anharmonicity and thermal expansion.", "An instability between the calculated wavevectors could be missed, as could a weak one to a uniform strain.", "The Debye temperature is that of a Debye spectrum with the same mean frequency, and can lie far from the usual one, which rests on the sound waves.", "The dispersion's lines are in the reciprocal axes of the conventional cell, and run from Γ up to the wave that doubles the primitive cell. A point with * is interpolated, which is least sure for the lowest branches, and can make a real mode imaginary. At ζ = 0 the longitudinal modes have their shift for that direction.", "Wavevectors q are in the reciprocal axes of the conventional cell.", "The values leave out spin–orbit coupling.", "The remaining notes are on the crystal's structure and ground state.", "The gap in r²SCAN is typically 20 to 30% too narrow, by our tests."], "caution": "The crystal's structure or ground state is in some doubt; see the notes after the results.", "structure": {"cell": {"a": 5.639, "b": 5.766, "c": 11.841}, "sites": [["Ca", "8c", 0.0107, 0.0551, 0.3452], ["Hf", "4a", 0, 0, 0], ["O", "8c", 0.0955, 0.0416, 0.8321], ["O", "8c", 0.1971, 0.1989, 0.5337]], "relaxed_in": "r²SCAN", "starting_structure": "a calculated one from the Alexandria database"}, "values": {"has_imaginary_modes": false, "highest_frequency_cm-1": 758, "optical_frequencies_at_gamma_cm-1": [66, 71, 97, 111, 120, 124, 131, 134, 143, 149, 155, 166, 167, 173, 179, 184, 187, 199, 202, 208, 210, 213, 219, 220, 221, 226, 226, 237, 238, 246, 246, 251, 252, 256, 260, 271, 271, 272, 273, 273, 275, 284, 301, 303, 303, 309, 321, 333, 335, 336, 338, 340, 340, 347, 360, 390, 394, 397, 405, 411, 424, 434, 438, 455, 460, 470, 487, 490, 503, 516, 527, 530, 531, 541, 572, 572, 593, 611, 686, 758, 758], "frequencies_at_zone_boundary_cm-1": {"q = (0, 0, 1/2)": [46, 46, 48, 48, 78, 78, 114, 114, 125, 125, 137, 137, 155, 155, 163, 163, 176, 176, 199, 199, 201, 201, 207, 207, 216, 216, 224, 224, 225, 225, 232, 232, 239, 239, 253, 253, 265, 265, 270, 270, 273, 273, 274, 274, 295, 295, 306, 306, 320, 320, 329, 329, 332, 332, 342, 342, 365, 365, 393, 393, 417, 417, 424, 424, 443, 443, 446, 446, 491, 491, 504, 504, 527, 527, 535, 535, 572, 572, 601, 601, 684, 684, 758, 758], "q = (0, 1/2, 0)": [75, 75, 82, 82, 86, 86, 108, 108, 122, 122, 124, 124, 139, 139, 139, 139, 163, 163, 164, 164, 197, 197, 200, 200, 227, 227, 230, 230, 245, 245, 247, 247, 249, 249, 258, 258, 259, 259, 269, 269, 272, 272, 293, 293, 311, 311, 317, 317, 321, 321, 324, 324, 361, 361, 366, 366, 379, 379, 383, 383, 405, 405, 433, 433, 437, 437, 452, 452, 491, 491, 533, 533, 534, 534, 547, 547, 554, 554, 567, 567, 721, 721, 726, 726], "q = (1/2, 0, 0)": [76, 76, 86, 86, 92, 92, 102, 102, 119, 119, 127, 127, 140, 140, 160, 160, 171, 171, 173, 173, 192, 192, 200, 200, 205, 205, 220, 220, 222, 222, 237, 237, 239, 239, 249, 249, 267, 267, 270, 270, 283, 283, 285, 285, 302, 302, 310, 310, 329, 329, 330, 330, 362, 362, 362, 362, 382, 382, 386, 386, 400, 400, 418, 418, 451, 451, 470, 470, 498, 498, 523, 523, 537, 537, 538, 538, 555, 555, 566, 566, 723, 723, 727, 727], "q = (1/2, 1/2, 1/2)": [77, 77, 77, 77, 97, 97, 97, 97, 134, 134, 134, 134, 148, 148, 148, 148, 154, 154, 154, 154, 168, 168, 168, 168, 199, 199, 199, 199, 231, 231, 231, 231, 259, 259, 259, 259, 279, 279, 279, 279, 282, 282, 282, 282, 323, 323, 323, 323, 334, 334, 334, 334, 367, 367, 367, 367, 373, 373, 373, 373, 423, 423, 423, 423, 452, 452, 452, 452, 496, 496, 496, 496, 530, 530, 530, 530, 551, 551, 551, 551, 727, 727, 727, 727], "q = (1/2, 1/2, 0)": [77, 77, 77, 77, 98, 98, 98, 98, 131, 131, 131, 131, 148, 148, 148, 148, 157, 157, 157, 157, 177, 177, 177, 177, 191, 191, 191, 191, 232, 232, 232, 232, 246, 246, 246, 246, 278, 278, 278, 278, 296, 296, 296, 296, 321, 321, 321, 321, 340, 340, 340, 340, 364, 364, 364, 364, 371, 371, 371, 371, 435, 435, 435, 435, 442, 442, 442, 442, 497, 497, 497, 497, 522, 522, 522, 522, 556, 556, 556, 556, 727, 727, 727, 727], "q = (1/2, 0, 1/2)": [78, 78, 78, 78, 102, 102, 102, 102, 116, 116, 116, 116, 151, 151, 151, 151, 179, 179, 179, 179, 199, 199, 199, 199, 213, 213, 213, 213, 220, 220, 220, 220, 238, 238, 238, 238, 277, 277, 277, 277, 292, 292, 292, 292, 298, 298, 298, 298, 329, 329, 329, 329, 362, 362, 362, 362, 380, 380, 380, 380, 414, 414, 414, 414, 457, 457, 457, 457, 518, 518, 518, 518, 537, 537, 537, 537, 559, 559, 559, 559, 725, 725, 725, 725], "q = (0, 1/2, 1/2)": [79, 79, 79, 79, 98, 98, 98, 98, 120, 120, 120, 120, 137, 137, 137, 137, 170, 170, 170, 170, 203, 203, 203, 203, 223, 223, 223, 223, 239, 239, 239, 239, 257, 257, 257, 257, 267, 267, 267, 267, 282, 282, 282, 282, 315, 315, 315, 315, 324, 324, 324, 324, 355, 355, 355, 355, 382, 382, 382, 382, 421, 421, 421, 421, 443, 443, 443, 443, 514, 514, 514, 514, 544, 544, 544, 544, 560, 560, 560, 560, 724, 724, 724, 724]}, "dispersion_cm-1": {"(ζ, 0, 0)": {"ζ = 0": [0, 0, 0, 66, 71, 97, 111, 120, 125, 131, 134, 143, 155, 157, 166, 168, 173, 179, 184, 187, 199, 202, 208, 210, 213, 219, 220, 222, 226, 237, 238, 246, 246, 251, 252, 256, 260, 261, 271, 271, 272, 273, 273, 275, 284, 301, 303, 303, 309, 333, 335, 336, 338, 340, 340, 347, 360, 390, 393, 397, 405, 411, 424, 434, 438, 455, 460, 466, 470, 490, 491, 503, 516, 527, 531, 541, 571, 572, 593, 611, 669, 686, 758, 758], "ζ = 1/4*": [52, 52, 79, 79, 87, 90, 105, 109, 114, 125, 127, 132, 144, 158, 159, 169, 169, 171, 180, 181, 182, 207, 207, 207, 209, 211, 217, 221, 226, 228, 242, 245, 245, 250, 252, 255, 256, 261, 272, 278, 278, 279, 283, 285, 288, 291, 294, 308, 324, 332, 337, 339, 340, 342, 351, 367, 369, 386, 386, 390, 401, 407, 410, 439, 441, 454, 464, 470, 490, 494, 494, 513, 521, 535, 537, 542, 562, 563, 581, 593, 690, 698, 748, 751], "ζ = 1/2": [76, 76, 86, 86, 92, 92, 102, 102, 119, 119, 127, 127, 140, 140, 160, 160, 171, 171, 173, 173, 192, 192, 200, 200, 205, 205, 220, 220, 222, 222, 237, 237, 239, 239, 249, 249, 267, 267, 270, 270, 283, 283, 285, 285, 302, 302, 310, 310, 329, 329, 330, 330, 362, 362, 362, 362, 382, 382, 386, 386, 400, 400, 418, 418, 451, 451, 470, 470, 498, 498, 523, 523, 537, 537, 538, 538, 555, 555, 566, 566, 723, 723, 727, 727]}, "(0, ζ, 0)": {"ζ = 0": [0, 0, 0, 66, 71, 105, 111, 120, 125, 131, 134, 143, 149, 155, 166, 167, 173, 179, 184, 187, 199, 202, 208, 210, 213, 220, 221, 224, 226, 226, 237, 238, 246, 246, 251, 252, 256, 271, 271, 272, 273, 273, 273, 283, 301, 303, 303, 309, 321, 333, 335, 335, 336, 338, 340, 347, 360, 390, 394, 397, 405, 411, 422, 424, 434, 443, 455, 460, 470, 487, 490, 516, 527, 530, 531, 541, 571, 572, 593, 611, 664, 686, 758, 758], "ζ = 1/4*": [47, 51, 80, 86, 89, 96, 101, 104, 115, 127, 130, 137, 140, 147, 148, 155, 159, 177, 181, 184, 186, 191, 203, 203, 221, 222, 228, 233, 234, 235, 238, 243, 248, 250, 258, 264, 265, 266, 269, 270, 273, 273, 277, 291, 302, 307, 309, 318, 319, 322, 327, 330, 336, 353, 356, 359, 369, 387, 387, 398, 398, 409, 429, 429, 429, 447, 454, 454, 479, 496, 502, 523, 529, 535, 536, 548, 560, 565, 581, 593, 686, 696, 748, 751], "ζ = 1/2": [75, 75, 82, 82, 86, 86, 108, 108, 122, 122, 124, 124, 139, 139, 139, 139, 163, 163, 164, 164, 197, 197, 200, 200, 227, 227, 230, 230, 245, 245, 247, 247, 249, 249, 258, 258, 259, 259, 269, 269, 272, 272, 293, 293, 311, 311, 317, 317, 321, 321, 324, 324, 361, 361, 366, 366, 379, 379, 383, 383, 405, 405, 433, 433, 437, 437, 452, 452, 491, 491, 533, 533, 534, 534, 547, 547, 554, 554, 567, 567, 721, 721, 726, 726]}, "(0, 0, ζ)": {"ζ = 0": [0, 0, 0, 67, 71, 97, 111, 120, 125, 131, 134, 143, 149, 155, 166, 167, 173, 179, 184, 197, 199, 202, 208, 210, 219, 220, 221, 226, 226, 226, 237, 238, 246, 246, 251, 252, 256, 260, 271, 271, 273, 273, 275, 276, 284, 301, 303, 305, 309, 321, 333, 335, 336, 338, 340, 340, 347, 390, 394, 394, 405, 411, 424, 434, 438, 444, 455, 460, 470, 487, 503, 504, 527, 530, 531, 541, 571, 572, 593, 611, 681, 686, 758, 758], "ζ = 1/4*": [24, 26, 42, 61, 65, 96, 114, 115, 121, 132, 136, 142, 147, 158, 165, 166, 169, 181, 192, 198, 199, 202, 206, 208, 216, 222, 223, 224, 225, 231, 233, 234, 235, 247, 248, 257, 262, 263, 264, 272, 272, 273, 275, 277, 288, 302, 302, 309, 309, 322, 332, 332, 334, 334, 342, 344, 350, 382, 391, 394, 413, 415, 422, 431, 440, 444, 448, 454, 481, 491, 503, 504, 527, 528, 532, 539, 572, 572, 596, 608, 682, 686, 758, 758], "ζ = 1/2": [46, 46, 48, 48, 78, 78, 114, 114, 125, 125, 137, 137, 155, 155, 163, 163, 176, 176, 199, 199, 201, 201, 207, 207, 216, 216, 224, 224, 225, 225, 232, 232, 239, 239, 253, 253, 265, 265, 270, 270, 273, 273, 274, 274, 295, 295, 306, 306, 320, 320, 329, 329, 332, 332, 342, 342, 365, 365, 393, 393, 417, 417, 424, 424, 443, 443, 446, 446, 491, 491, 504, 504, 527, 527, 535, 535, 572, 572, 601, 601, 684, 684, 758, 758]}}, "density_of_states": {"bin_width_cm-1": 40, "percent_of_modes": [0, 3, 7, 8, 9, 9, 10, 9, 8, 7, 5, 5, 5, 7, 3, 0, 0, 2, 3]}, "mean_frequency_cm-1": 316, "mean_frequency_by_element_cm-1": {"Ca": 226, "Hf": 161, "O": 399}, "debye_temperature_of_the_mean_frequency_K": 606, "widest_gap_cm-1": 53, "branch_groups": [{"branches": 80, "range_cm-1": [0, 611], "kinetic_energy_percent": {"O": 55, "Ca": 30, "Hf": 15}}, {"branches": 4, "range_cm-1": [664, 758], "kinetic_energy_percent": {"O": 96}}], "zero_point_energy_meV_per_atom": 58.7, "vibrational_free_energy_meV_per_atom": {"50 K": 59, "100 K": 57, "200 K": 47, "298 K": 29, "600 K": -63, "1000 K": -242}, "vibrational_entropy_J_per_K_mol_atoms": {"50 K": 1.2, "100 K": 5.0, "200 K": 13.7, "298 K": 21.1, "600 K": 36.5, "1000 K": 48.8}, "isochoric_heat_capacity_J_per_K_mol_atoms": {"50 K": 2.9, "100 K": 8.6, "200 K": 16.5, "298 K": 20.2, "600 K": 23.5, "1000 K": 24.4}, "isochoric_specific_heat_at_298_K_J_per_g_K": 0.437, "mean_on_site_force_constant_N_per_m": {"Ca": 140, "Hf": 380, "O": 174}, "rms_displacement_along_one_axis_at_298_K_Å": {"Ca": 0.083, "Hf": 0.061, "O": 0.086}, "rms_displacement_along_one_axis_at_0_K_Å": {"Ca": 0.047, "Hf": 0.028, "O": 0.058}, "rms_displacement_by_axis_at_298_K_Å": {"Ca": {"a": 0.086, "b": 0.087, "c": 0.074}, "Hf": {"a": 0.059, "b": 0.058, "c": 0.066}, "O": {"a": 0.086, "b": 0.087, "c": 0.084}}}, "ground_state": {"method": "r²SCAN", "program": "dft", "energy_above_hull_meV_per_atom": 37, "magnetic_order": "none"}, "notes_on_the_results": {"notes": ["The optical frequencies at Γ are without the shift of the longitudinal modes, which takes none above the highest.", "The zone's boundary is listed only where a wave doubles the cell. The softest mode there has 62% of its kinetic energy on Hf, 21% on Ca and 17% on O, and moves the atoms mostly along b.", "The remaining notes are on the crystal's structure and ground state.", "Another structure of this formula, one from the Materials Project in space group Pbam, lies 34 meV per atom below the crystal."]}, "run_times": {"this_property": ["r²SCAN single point (28 atoms, 32 k-points): 31 s on 4 vCPUs (AMD EPYC).", "r²SCAN single point, 102 runs: from 8 s (28 atoms, 32 k-points) to 32 s (56 atoms, 16 k-points) on 16 vCPUs, summing to 37 min.", "r²SCAN DFPT permittivity and Born charges with their ground state (28 atoms, 24 k-points, further k-points of its own for the field's response): 19 s on 16 vCPUs (AMD EPYC).", "phonopy, phonon spectrum and thermal properties from given force constants (28 atoms): 5 s on 4 vCPUs (AMD EPYC).", "phonopy, phonon density of states from given force constants (28 atoms): 3 s on 4 vCPUs (AMD EPYC).", "phonopy, phonon dispersion from given force constants (28 atoms): 2 s on 4 vCPUs (AMD EPYC).", "Together these used 9.9 vCPU-hours."]}}